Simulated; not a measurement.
{"formula": "Co3TeO8", "space_group": "C2/m", "property": "electric field gradients and quadrupole couplings", "method": {"name": "r²SCAN+U+rVV10 (U = 2.3 eV on Co)", "program": "dft", "known_error": "In our tests on 74 crystals, none a known magnet or with a U, 83 quadrupole couplings lay typically 10% from the measured ones, but small ones can be far off, and in four salts with nearly degenerate d orbitals Fe's Mössbauer splittings were mostly 1.6 to 3 times too large."}, "notes": ["The gradients are for atoms at rest. Vzz is the tensor's principal value of largest size. A coupling is the size of eQVzz/h, for the isotope's tabulated quadrupole moment Q (Stone, IAEA, INDC(NDS)-0833, 2021). A site's number counts its element's sites in the structure's order.", "Spin–orbit coupling is left out, which can move the gradients at and beside Te. In our tests it moved some heavy elements' by next to nothing, and Bi's in Bi₂Se₃ by over half.", "The gradients are those of the magnetic state, whose order, uneven filling of the orbitals or slight distortion can give a site a gradient or an asymmetry that the structure's symmetry forbids. Where it makes a site's atoms differ, the largest is given. An NQR line leaves out the hyperfine field of that order, which would split it.", "The remaining notes are on the crystal's structure and ground state.", "In our tests on oxides, the gap in r²SCAN with a U missed measured ones by 0.5 eV on average, and was about as often too wide as too narrow.", "r²SCAN+U+rVV10 can choose the wrong magnetic order, or give one to a crystal that really has none."], "caution": "Some of these results are doubtful; see the notes after them.", "structure": {"cell": {"a": 9.924, "b": 5.778, "c": 5.553, "beta": 127.29}, "sites": [["Co", "2a", 0, 0, 0], ["Co", "4e", 0.25, 0.25, 0], ["Te", "2b", 0, 0.5, 0], ["O", "4i", 0.2303, 0, 0.199], ["O", "4i", 0.2575, 0, 0.7799], ["O", "8j", 0.0085, 0.2459, 0.7781]], "relaxed_in": "r²SCAN+U+rVV10 (U = 2.3 eV on Co)", "starting_structure": "a calculated one from the Materials Project"}, "values": {"sites": {"Co1": {"Vzz_1e21_V_per_m2": 9.42, "asymmetry": 0.63, "Vzz_axis": "at 78° to its shortest bond (to O)", "isotope": "59Co", "quadrupole_coupling_size_MHz": 95.6, "highest_NQR_line_MHz": 19.6}, "Co2": {"Vzz_1e21_V_per_m2": -3.77, "asymmetry": 0.21, "Vzz_axis": "at 24° to its shortest bond (to O)", "isotope": "59Co", "quadrupole_coupling_size_MHz": 38.3, "highest_NQR_line_MHz": 8.18}, "Te": {"Vzz_1e21_V_per_m2": 12.3, "asymmetry": 0.4}, "O1": {"Vzz_1e21_V_per_m2": 3.42, "asymmetry": 0.71, "isotope": "17O", "quadrupole_coupling_size_MHz": 2.11, "highest_NQR_line_MHz": 0.586}, "O2": {"Vzz_1e21_V_per_m2": 7.44, "asymmetry": 0.83, "isotope": "17O", "quadrupole_coupling_size_MHz": 4.6, "highest_NQR_line_MHz": 1.25}, "O3": {"Vzz_1e21_V_per_m2": -6.58, "asymmetry": 0.84, "isotope": "17O", "quadrupole_coupling_size_MHz": 4.08, "highest_NQR_line_MHz": 1.11}}}, "ground_state": {"method": "r²SCAN+U+rVV10", "program": "dft", "energy_above_hull_meV_per_atom": 141, "magnetic_order": "antiferromagnetic"}, "notes_on_the_results": {"notes": ["By Löwdin's projections, Co1's d orbitals hold 7.12 electrons, and dxy + dx²−y² − (dxz + dyz)/2 − dz² is +0.16, with z along the axis of Vzz; Co2's d orbitals hold 7.26 electrons, and dxy + dx²−y² − (dxz + dyz)/2 − dz² is −0.11, with z along the axis of Vzz. These counts move charge from anions to cations, so they compare only between sites with like neighbours, and to about 0.03 electron. A positive imbalance makes Vzz more positive, but uneven p orbitals, which aren't counted, often outweigh it.", "Where the asymmetry is near 1, Vzz's sign and axis say little.", "The remaining notes are on the crystal's structure and ground state.", "The crystal's structure is within 0.1 Å of space group R-3m.", "Another structure of this formula, one from the Materials Project in space group P6_3mc, lies 45 meV per atom below the crystal.", "The electrons with a U may settle in several states, and this is the lowest that a search found in this cell."]}, "run_times": {"this_property": ["r²SCAN+U+rVV10 single point with electric field gradients (24 atoms, 192 k-points, spin-polarised): 2.4 min on 16 vCPUs (Intel Xeon).", "r²SCAN+U+rVV10 single point (24 atoms, 192 k-points, spin-polarised): 73 s on 16 vCPUs (Intel Xeon).", "Together these used 58 vCPU-minutes."]}}